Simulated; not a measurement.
{"formula": "FeAs", "space_group": "Pnma", "property": "plasma frequency and Fermi velocity", "method": {"name": "r²SCAN", "program": "The DFT code and BoltzTraP2 26.3.1", "known_error": "In our tests on 28 metals, its plasma frequencies missed the measured ones by 13% in the median and were mostly too high, most of all in the magnets Fe and FeSn, at 1.7 and 2.6 times the measured."}, "notes": ["BoltzTraP2 interpolated the bands from 756 irreducible k-points. The sums over the Fermi surface are at 300 K, without spin–orbit coupling. The plasma frequency is Drude's, unscreened. All electrons are taken to have one mean free path λ, which isn't calculated. Correlations that make electrons heavier are left out.", "These are the figures of the magnetic order that is given, and can change much with that order.", "The remaining notes are on the crystal's structure and ground state.", "r²SCAN can give a metal moments that are too large, or that the real one lacks, and can choose the wrong order."], "caution": "Some of these results are doubtful; see the notes after them.", "values": {"plasma_frequency_eV": 1.01, "rms_fermi_velocity_1e5_m_per_s": 2.63, "resistivity_times_mean_free_path_1e-16_ohm_m2": 139, "lowest_plasma_frequency_eV": 0.82, "highest_plasma_frequency_eV": 1.24, "resistivity_times_mean_free_path_along_best_axis_1e-16_ohm_m2": 95.6, "resistivity_times_mean_free_path_along_worst_axis_1e-16_ohm_m2": 209}, "structure": {"cell": {"a": 5.531, "b": 3.336, "c": 6.077}, "sites": [["Fe", "4c", 0.0041, 0.25, 0.2044], ["As", "4c", 0.2065, 0.25, 0.5745]], "relaxed_in": "r²SCAN", "starting_structure": "a measured one from the Crystallography Open Database"}, "ground_state": {"method": "r²SCAN", "program": "dft", "energy_above_hull_meV_per_atom": 0, "magnetic_order": "antiferromagnetic"}, "notes_on_the_results": {"notes": ["The plasma frequency is 1.24 eV along b, 0.91 along c and 0.82 along a, with a root mean square of 1.01.", "The resistivity times λ is 95.6 × 10⁻¹⁶ Ω m² along b, 159 along c and 209 along a, with a harmonic mean of 139.", "In this method it has few carriers, whose number rests on a slight overlap of the bands, so these figures are only rough."]}, "run_times": {"this_property": ["r²SCAN single point with band energies, 5 runs (8 atoms, 792 k-points, spin-polarised): from 62 s (bands at 320 k-points) to 2.5 min (bands at 756 k-points) on 16 vCPUs, summing to 7.0 min.", "BoltzTraP2, band interpolation and Boltzmann transport, 3 runs (8 atoms, 10 bands): from 3 s (126 irreducible k-points) to 6 s (756 irreducible k-points) on 4 vCPUs (Intel Xeon), summing to 13 s.", "Together these used 1.9 vCPU-hours."]}}